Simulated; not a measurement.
{"formula": "NpTe", "space_group": "Pm-3m", "property": "band gap", "method": {"name": "HSE06, without phonons or spin–orbit coupling", "program": "dft", "known_error": "In our tests HSE06 left no gap in two magnets that are measured to have one of about 1 eV or more."}, "notes": ["The calculation keeps the crystal's symmetry, so it could miss a gap that needs orbitals or charges to order, or atoms to pair.", "The remaining notes are on the crystal's structure and ground state.", "A real form can lie above another if it is made at high pressure or temperature. DFT can also misrank two forms, as r²SCAN puts rutile above anatase, and hcp Co above bcc.", "A partly filled 5f shell has several states in r²SCAN, and a calculation can end in one that is up to 0.1 eV per atom above the lowest, with another gap and another ranking of the magnetic orders. In our tests, r²SCAN's volumes for metals with moments on uranium, plutonium or americium ran from 6% too small to 15% too large.", "The ground state's moments on neptunium are the spins alone, without the orbital moments that spin–orbit coupling brings. The real moments on neptunium, and their order, may be quite different, and in many such metals they vanish.", "DFT can miss strong correlation in the 5f bands of neptunium, so the real states at the Fermi level may be quite different.", "r²SCAN+rVV10 can give a metal moments that are too large, or that the real one lacks, and can choose the wrong order."], "caution": "The crystal's structure or ground state is in some doubt; see the notes after the results.", "structure": {"cell": {"a": 3.826}, "sites": [["Np", "1a", 0, 0, 0], ["Te", "1b", 0.5, 0.5, 0.5]], "relaxed_in": "r²SCAN+rVV10", "starting_structure": "a calculated one from the Materials Project"}, "values": {"band_gap_eV": 0.0}, "ground_state": {"method": "r²SCAN+rVV10", "program": "dft", "energy_above_hull_meV_per_atom": 27, "band_gap_eV": 0.0, "band_gap_with_spin_orbit_eV": 0.0, "magnetic_order": "ferromagnetic"}, "notes_on_the_results": {"notes": ["Neither spin has a gap at the Fermi level in HSE06.", "The remaining notes are on the crystal's structure and ground state.", "The crystal lies 27 meV per atom above another structure of this formula, one from the Materials Project in space group Fm-3m.", "A distortion to a lower symmetry strains the crystal by up to 1.1%, which is averaged out in the structure that is given."]}, "run_times": {"this_property": ["HSE06 single point with band energies, 2 runs (2 atoms, 256 k-points, bands at 4 k-points, spin-polarised): 52 to 64 s each on 16 vCPUs (AMD EPYC).", "PBEsol+U single point, 3 runs (2 atoms, 54 k-points, spin-polarised): 3 to 5 s each on 4 vCPUs (AMD EPYC), summing to 12 s.", "PBEsol+U search for the lowest filling of the orbitals (2 atoms, 54 k-points, spin-polarised, light settings): 3 s on 4 vCPUs (AMD EPYC).", "Together these used 32 vCPU-minutes."]}}